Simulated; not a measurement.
{"formula": "CaCoSi2O6", "space_group": "C2/c", "property": "Raman spectrum", "method": {"name": "harmonic modes at Γ, from force constants by displacements in r²SCAN+U", "program": "The DFT code, with our own scripts for the modes and their symmetries", "known_error": "In our tests on 11 magnets with a gap, ten of them with a U, half of 62 measured Raman lines were met within 1.2%, and nine in ten within 3.8%."}, "notes": ["Only a few kinds of bond are examined in naming a mode's motion, so it may also stretch others.", "Scattering by magnons is left out.", "The remaining notes are on the crystal's structure and ground state.", "In our tests on oxides, the gap in r²SCAN with a U missed measured ones by 0.5 eV on average, and was about as often too wide as too narrow.", "r²SCAN+U can choose the wrong magnetic order, or give one to a crystal that really has none."], "values": {"lines_allowed_by_symmetry": 30, "strongest_line_cm-1": null, "strongest_line_percent_of_area": null, "strongest_line_efficiency_1e-9_per_cm_per_sr": null, "total_efficiency_1e-9_per_cm_per_sr": null, "lines": [{"frequency_cm-1": 109, "symmetry": "Bg", "kinetic_energy_and_motion": "Ca 67%"}, {"frequency_cm-1": 131, "symmetry": "Ag", "kinetic_energy_and_motion": "O 71%, Si 28%"}, {"frequency_cm-1": 151, "symmetry": "Bg", "kinetic_energy_and_motion": "O 65%, Co 16%"}, {"frequency_cm-1": 153, "symmetry": "Bg", "kinetic_energy_and_motion": "Co 53%, O 19%, Ca 17%"}, {"frequency_cm-1": 168, "symmetry": "Ag", "kinetic_energy_and_motion": "Ca 56%, O 26%, Si 17%"}, {"frequency_cm-1": 186, "symmetry": "Ag", "kinetic_energy_and_motion": "Co 75%"}, {"frequency_cm-1": 192, "symmetry": "Bg", "kinetic_energy_and_motion": "Ca 53%, Co 22%, O 19%"}, {"frequency_cm-1": 231, "symmetry": "Bg", "kinetic_energy_and_motion": "Co 61%, O 21%"}, {"frequency_cm-1": 237, "symmetry": "Ag", "kinetic_energy_and_motion": "O 66%, Si 28%"}, {"frequency_cm-1": 278, "symmetry": "Ag", "kinetic_energy_and_motion": "O 52%, Ca 17%, Co 16%"}, {"frequency_cm-1": 290, "symmetry": "Bg", "kinetic_energy_and_motion": "O 51%, Ca 28%"}, {"frequency_cm-1": 314, "symmetry": "Bg", "kinetic_energy_and_motion": "O 80%, Co 18%"}, {"frequency_cm-1": 314, "symmetry": "Ag", "kinetic_energy_and_motion": "O 86%"}, {"frequency_cm-1": 340, "symmetry": "Ag", "kinetic_energy_and_motion": "O 86%"}, {"frequency_cm-1": 349, "symmetry": "Bg", "kinetic_energy_and_motion": "O 82%"}, {"frequency_cm-1": 378, "symmetry": "Bg", "kinetic_energy_and_motion": "O 76%"}, {"frequency_cm-1": 382, "symmetry": "Ag", "kinetic_energy_and_motion": "O 83%"}, {"frequency_cm-1": 436, "symmetry": "Bg", "kinetic_energy_and_motion": "O 63%, Si 31%"}, {"frequency_cm-1": 494, "symmetry": "Ag", "kinetic_energy_and_motion": "O 75%, Si 25%"}, {"frequency_cm-1": 499, "symmetry": "Bg", "kinetic_energy_and_motion": "O 98%"}, {"frequency_cm-1": 522, "symmetry": "Ag", "kinetic_energy_and_motion": "O 69%, Si 29%"}, {"frequency_cm-1": 544, "symmetry": "Bg", "kinetic_energy_and_motion": "O 71%, Si 24%"}, {"frequency_cm-1": 658, "symmetry": "Ag", "kinetic_energy_and_motion": "O 69%, Si 29%"}, {"frequency_cm-1": 708, "symmetry": "Bg", "kinetic_energy_and_motion": "Si 80%, O 19%; stretches Si–O"}, {"frequency_cm-1": 865, "symmetry": "Ag", "kinetic_energy_and_motion": "O 80%, Si 20%; stretches Si–O"}, {"frequency_cm-1": 897, "symmetry": "Bg", "kinetic_energy_and_motion": "O 80%, Si 20%; stretches Si–O"}, {"frequency_cm-1": 969, "symmetry": "Bg", "kinetic_energy_and_motion": "O 85%; stretches Si–O"}, {"frequency_cm-1": 1009, "symmetry": "Ag", "kinetic_energy_and_motion": "O 70%, Si 30%; stretches Si–O"}, {"frequency_cm-1": 1020, "symmetry": "Ag", "kinetic_energy_and_motion": "O 54%, Si 46%; stretches Si–O"}, {"frequency_cm-1": 1024, "symmetry": "Bg", "kinetic_energy_and_motion": "O 56%, Si 44%; stretches Si–O"}], "optical_modes_by_where_symmetry_allows_them": {"Raman": "14Ag + 16Bg", "infrared": "13Au + 14Bu"}}, "structure": {"cell": {"a": 9.813, "b": 8.951, "c": 5.262, "beta": 105.63}, "sites": [["Ca", "4e", 0, 0.2017, 0.25], ["Co", "4e", 0, 0.5928, 0.25], ["Si", "8f", 0.2129, 0.0927, 0.768], ["O", "8f", 0.1173, 0.4107, 0.1469], ["O", "8f", 0.1388, 0.249, 0.6766], ["O", "8f", 0.1497, 0.0186, 0.004]], "relaxed_in": "r²SCAN+U (U = 2.3 eV on Co)", "starting_structure": "a measured one from the Crystallography Open Database"}, "ground_state": {"method": "r²SCAN+U", "program": "dft", "energy_above_hull_meV_per_atom": 0, "magnetic_order": "antiferromagnetic"}, "notes_on_the_results": {"notes": ["The lines' areas aren't calculated. The DFT code gives a magnet's only in a GGA, and in PBEsol without a U this one has no gap, or almost none.", "A separate calculation of its harmonic spectrum, by frozen waves, found no imaginary mode at its own wavevectors."]}, "run_times": {"this_property": ["r²SCAN+U finite-difference Γ-point phonons with their ground state (40 atoms, 24 k-points, spin-polarised): 76 min on 16 vCPUs (AMD EPYC).", "PBEsol single point (40 atoms, 24 k-points, spin-polarised): 13 s on 16 vCPUs (AMD EPYC).", "Together these used 20 vCPU-hours."]}}